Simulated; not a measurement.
{"formula": "BiScO3", "space_group": "P2_1/c", "property": "electric field gradients and quadrupole couplings", "method": {"name": "r²SCAN", "program": "dft", "known_error": "In our tests on 74 crystals, 83 quadrupole couplings of various elements lay typically 10% from the measured ones, and within 25% four times in five, though small ones can be far off."}, "notes": ["The gradients are for atoms at rest. Vzz is the tensor's principal value of largest size. A coupling is the size of eQVzz/h, for the isotope's tabulated quadrupole moment Q (Stone, IAEA, INDC(NDS)-0833, 2021, and for Bi arXiv:2503.19488). A site's number counts its element's sites in the structure's order. The gradients are calculated with harder PAW data than usual, which can change the gradients at elements other than Bi by about a tenth.", "Spin–orbit coupling is left out, which can move the gradients at and beside Bi. In our tests it moved some heavy elements' by next to nothing, and Bi's in Bi₂Se₃ by over half.", "The remaining notes are on the crystal's structure and ground state.", "With spin–orbit coupling a gap in r²SCAN is usually too narrow, so it needn't be nearer the real one than the gap without."], "caution": "Some of these results are doubtful; see the notes after them.", "values": {"sites": {"Bi": {"Vzz_1e21_V_per_m2": -37.6, "asymmetry": 0.9, "Vzz_axis": "at 24° to its shortest bond (to O)", "isotope": "209Bi", "quadrupole_coupling_size_MHz": 384, "highest_NQR_line_MHz": 59.6}, "Sc": {"Vzz_1e21_V_per_m2": -2.75, "asymmetry": 0.58, "isotope": "45Sc", "quadrupole_coupling_size_MHz": 14.6, "highest_NQR_line_MHz": 3.02}, "O1": {"Vzz_1e21_V_per_m2": 5.93, "asymmetry": 0.25, "isotope": "17O", "quadrupole_coupling_size_MHz": 3.67, "highest_NQR_line_MHz": 1.09}, "O2": {"Vzz_1e21_V_per_m2": 3.76, "asymmetry": 0.87, "isotope": "17O", "quadrupole_coupling_size_MHz": 2.33, "highest_NQR_line_MHz": 0.628}, "O3": {"Vzz_1e21_V_per_m2": 3.7, "asymmetry": 0.49, "isotope": "17O", "quadrupole_coupling_size_MHz": 2.29, "highest_NQR_line_MHz": 0.66}}}, "structure": {"cell": {"a": 6.638, "b": 5.567, "c": 7.676, "beta": 99.14}, "sites": [["Bi", "4e", 0.1436, 0.2184, 0.142], ["Sc", "4e", 0.4257, 0.7434, 0.0707], ["O", "4e", 0.1297, 0.6558, 0.5783], ["O", "4e", 0.2898, 0.0796, 0.4495], ["O", "4e", 0.4953, 0.5939, 0.3317]], "relaxed_in": "r²SCAN", "starting_structure": "a calculated one from the Alexandria database"}, "ground_state": {"method": "r²SCAN", "program": "dft", "energy_above_hull_meV_per_atom": 57, "magnetic_order": "none"}, "notes_on_the_results": {"notes": ["By Löwdin's projections, Bi's p orbital along the axis of Vzz holds 0.65 electrons, and the two across it 0.54 each on average. These counts move charge from anions to cations, so they compare only between sites with like neighbours, and to about 0.03 electron. In our tests an imbalance of under 0.2 electron followed the gradient poorly.", "Where the asymmetry is near 1, Vzz's sign and axis say little.", "The remaining notes are on the crystal's structure and ground state.", "Another structure of this formula, one from the Materials Project in space group C2/c, lies 31 meV per atom below the crystal.", "Without spin–orbit coupling, a wide gap in r²SCAN of an oxide of Bi is typically within about 10% of the measured edge of absorption."]}, "run_times": {"this_property": ["r²SCAN single point with electric field gradients (20 atoms, 150 k-points, 800 eV cutoff): 22 s on 16 vCPUs (AMD EPYC).", "r²SCAN single point (20 atoms, 150 k-points): 14 s on 16 vCPUs (AMD EPYC).", "Together these used 9.6 vCPU-minutes."]}}